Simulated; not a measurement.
{"formula": "K3PbPu3S8", "space_group": "R-3m", "property": "electric field gradients and quadrupole couplings", "method": {"name": "r²SCAN+rVV10", "program": "dft", "known_error": "In our tests on 74 crystals, none a known magnet or with a U, 83 quadrupole couplings lay typically 10% from the measured ones, but small ones can be far off, and in four salts with nearly degenerate d orbitals Fe's Mössbauer splittings were mostly 1.6 to 3 times too large."}, "notes": ["The gradients are for atoms at rest. Vzz is the tensor's principal value of largest size. A coupling is the size of eQVzz/h, for the isotope's tabulated quadrupole moment Q (Stone, IAEA, INDC(NDS)-0833, 2021). A site's number counts its element's sites in the structure's order.", "Spin–orbit coupling is left out, which can move the gradients at and beside Pb and Pu. In our tests it moved some heavy elements' by next to nothing, and Bi's in Bi₂Se₃ by over half.", "We haven't compared a gradient at Pb with measurement, so the known error doesn't cover it.", "The remaining notes are on the crystal's structure and ground state.", "A partly filled 5f shell has several states in r²SCAN, and a calculation can end in one that is up to 0.1 eV per atom above the lowest, with another gap and another ranking of the magnetic orders.", "r²SCAN puts the filled 5f levels of plutonium too high and the empty ones too low, which can close a gap, and then makes its magnetic order unreliable.", "r²SCAN+rVV10 can give a metal moments that are too large, or that the real one lacks, and can choose the wrong order."], "caution": "Some of these results are doubtful; see the notes after them.", "values": {"sites": {"K": {"Vzz_1e21_V_per_m2": 1.3, "asymmetry": 0.84, "Vzz_axis": "at 51° to its shortest bond (to S)", "isotope": "39K", "quadrupole_coupling_size_MHz": 1.9, "highest_NQR_line_MHz": 1.06}, "Pb": {"Vzz_1e21_V_per_m2": 1.26, "asymmetry": 0.11}, "Pu": {"Vzz_1e21_V_per_m2": null}, "S1": {"Vzz_1e21_V_per_m2": -0.49, "asymmetry": 0.41, "isotope": "33S", "quadrupole_coupling_size_MHz": 0.821, "highest_NQR_line_MHz": 0.422}, "S2": {"Vzz_1e21_V_per_m2": 3.15, "asymmetry": 0.09, "isotope": "33S", "quadrupole_coupling_size_MHz": 5.28, "highest_NQR_line_MHz": 2.65}}}, "structure": {"cell": {"a": 8.201, "c": 21.528}, "sites": [["K", "9d", 0.5, 0, 0.5], ["Pb", "3a", 0, 0, 0], ["Pu", "9e", 0.5, 0, 0], ["S", "6c", 0, 0, 0.2655], ["S", "18h", 0.1549, 0.8451, 0.5985]], "relaxed_in": "r²SCAN+rVV10", "starting_structure": "a calculated one from the Alexandria database"}, "ground_state": {"method": "r²SCAN+rVV10", "program": "dft", "energy_above_hull_meV_per_atom": 44, "magnetic_order": "ferrimagnetic", "kind_of_order_is_decided_in_this_method": false}, "notes_on_the_results": {"notes": ["In 10²¹ V/m², Vzz comes out as +21.9 (asymmetry 0.83) at Pu. That isn't given as a value, since the f shell may be partly filled, and this calculation can't be relied on for which of its orbitals are filled.", "At Pb, S1 and S2, a coarser mesh of k-points may change the gradient by up to a quarter, or by 0.04 × 10²¹ V/m² where it is small.", "The gradients are those of the magnetic state, whose order, uneven filling of the orbitals or slight distortion can give a site a gradient or an asymmetry that the structure's symmetry forbids. Where it makes a site's atoms differ, the largest is given. Vzz runs from +1.25 to +1.30 at K, from +19.2 to +21.9 at Pu and from +2.90 to +3.15 at S2. An NQR line leaves out the hyperfine field of that order, which would split it.", "Where the asymmetry is near 1, Vzz's sign and axis say little.", "The remaining notes are on the crystal's structure and ground state.", "The ground state's moments on plutonium are the spins alone, without the orbital moments that spin–orbit coupling brings. The real moments on plutonium, and their order, may be quite different, or they may vanish.", "The magnetic order is undecided, since the lowest states are too close to rank with confidence.", "In its magnetic order, a distortion shifts atoms by up to 0.01 Å, which is averaged out in the structure that is given."]}, "run_times": {"this_property": ["r²SCAN+rVV10 single point with electric field gradients, 2 runs (15 atoms, spin-polarised): 3.7 min (6×6×6 k-mesh) and 11 min (8×8×8 k-mesh) on 16 vCPUs (Intel Xeon)."]}}